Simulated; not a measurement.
{"formula": "Na2BaPtH8", "space_group": "P-3m1", "property": "refractive index and optical absorption", "method": {"name": "r²SCAN by independent particles, moved to HSE06's gap, without excitons, local fields, phonons or spin–orbit coupling", "program": "dft", "known_error": "In our tests on 54 crystals with direct gaps over 1.2 eV, it missed the refractive index measured below the gap by 3% on average, while Abbe numbers were about a quarter too high, and absorption near the edge was often only half the measured."}, "notes": ["If p, d or f levels of Pt form a band edge, spin–orbit coupling mixes them, which can brighten a weak or forbidden transition, though not one that parity forbids, and can shrink the spread between polarisations.", "The onsets share the error of HSE06's gap. In our tests on nine compounds of Pd, Pt or Ir without moments, none an oxide, fluoride or chloride, HSE06 missed the measured gap by 0.3 eV on average, either way.", "The remaining notes are on the crystal's structure and ground state.", "The gap in r²SCAN is typically 20 to 30% too narrow, by our tests."], "caution": "Some of these results are doubtful; see the notes after them.", "structure": {"cell": {"a": 4.943, "c": 7.419}, "sites": [["Na", "2d", "1/3", "2/3", 0.3612], ["Ba", "1a", 0, 0, 0], ["Pt", "1b", 0, 0, 0.5], ["H", "2d", "1/3", "2/3", 0.0689], ["H", "6i", 0.1545, 0.8455, 0.6297]], "relaxed_in": "r²SCAN", "starting_structure": "a calculated one from the Alexandria database"}, "values": {"refractive_index_at_long_wavelengths": 1.86, "electronic_permittivity": 3.47, "refractive_index_at_589_nm": 1.93, "refractive_index_at_589_nm_by_polarisation": {"across c": 1.93, "along c": 1.92}, "birefringence_at_long_wavelengths": 0.019, "birefringence_at_589_nm": 0.011, "abbe_number": null, "onset_of_direct_absorption_at_1_per_μm_eV": 3.24, "onset_above_band_gap_eV": 1.1, "onset_of_direct_absorption_at_10_per_μm_eV": 4.46, "direct_absorption_at_589_nm_per_μm": 0, "efficiency_of_an_ideal_solar_cell_0.5_μm_thick_by_direct_absorption_percent": 1.5}, "ground_state": {"method": "r²SCAN", "program": "dft", "energy_above_hull_meV_per_atom": 33, "magnetic_order": "none"}, "notes_on_the_results": {"notes": ["Every transition is moved up by 0.72 eV, which makes the least direct gap 3.22 eV, as in HSE06. The band gap in HSE06 is 2.14 eV, and without phonons nothing is absorbed between the two.", "The transition across r²SCAN's least direct gap, at M, is weak: its Kane energy 2|p|²/m is 0.58 eV, as a mean over polarisations (0.05 across c and 1.6 along c). The first transition at that point whose mean Kane energy is 1 eV or more lies 1.81 eV higher.", "Some polarisation reaches 1 per μm at 3.22 eV, and at 3.81 eV all of them do, a spread of 0.59 eV. By axis, it is first reached at 3.81 eV across c and 3.22 eV along c.", "Up to 10 eV, the mean ε₂, smoothed by 0.1 eV, has peaks of 6.3 at 7.1 eV and 3.6 at 9.5 eV.", "The mean index rises by 0.0520 from 656 to 486 nm, for an Abbe number of 17.8, which doesn't count, since with phonons the crystal would absorb some of that light across its indirect gap.", "Sunlight (AM1.5G) offers 11.6 mA/cm² above the band gap of 2.14 eV, of which a film 500 nm thick on a mirror, with no reflection at its front, absorbs 0.9 by direct transitions. With only the radiative loss of a perfect absorber with that gap, a film's efficiency would be 1.5%. With so indirect a gap a real film also absorbs with a phonon's help, as silicon does, and could be far more efficient."]}, "run_times": {"this_property": ["HSE06 single point with band energies (12 atoms, 75 k-points, bands at 2 k-points): 15 s on 16 vCPUs (Intel Xeon).", "r²SCAN single point with independent-particle optics (12 atoms, 144 k-points, 72 bands, k·p interpolation between the k-points): 34 s on 4 vCPUs (Intel Xeon).", "r²SCAN single point with independent-particle optics (12 atoms, 144 k-points, 1 k-point for the optics, 28 empty bands): 11 s on 4 vCPUs (Intel Xeon).", "Together these used 7.0 vCPU-minutes."]}}